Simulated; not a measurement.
{"formula": "AgPtScO4", "space_group": "Imma", "property": "spin–orbit splittings at the band edges", "method": {"name": "r²SCAN with spin–orbit coupling", "program": "dft", "known_error": "In our tests on 11 semiconductors with no atom heavier than tellurium, r²SCAN's split-off energies were typically 5% under the measured ones (in Carrier and Wei, arXiv:cond-mat/0403409), while its gaps are usually too narrow, and its spin splittings have had only one test against measurement (Sakano et al., arXiv:1205.3005)."}, "notes": ["The bands, and so the gap, were made self-consistent with spin–orbit coupling, with no atom moved.", "The crystal has an inversion, which with time reversal keeps every level twofold, so no band's spins are split.", "Coordinates of k are in the reciprocal axes of the conventional cell.", "The remaining notes are on the crystal's structure and ground state.", "r²SCAN puts Cu's and Ag's filled d levels too high, so such a compound's gap is typically 0.8 to 1.5 eV too narrow, and can close."], "structure": {"cell": {"a": 6.351, "b": 6.472, "c": 8.838}, "sites": [["Ag", "4e", 0, 0.25, 0.6264], ["Pt", "4c", 0.25, 0.25, 0.25], ["Sc", "4a", 0, 0, 0], ["O", "8h", 0, 0.0513, 0.2405], ["O", "8i", 0.2114, 0.25, 0.0199]], "relaxed_in": "r²SCAN", "starting_structure": "a calculated one from the Alexandria database"}, "values": {"r²SCAN_gap_without_the_coupling_eV": 1.29, "r²SCAN_gap_with_the_coupling_eV": 1.34, "valence_top_at": "zone-boundary point k = (0, 0.5, 0.5)", "conduction_bottom_at": "zone-boundary point k = (0, 0, 1)", "valence_spin_splitting_meV": 0, "valence_spin_splitting_coefficient_α_eV_Å": 0, "conduction_spin_splitting_meV": 0, "conduction_spin_splitting_coefficient_α_eV_Å": 0}, "ground_state": {"method": "r²SCAN", "program": "dft", "energy_above_hull_meV_per_atom": 91, "magnetic_order": "none"}, "notes_on_the_results": {"notes": ["Without the coupling, neither edge is a threefold level that lies clear of the other bands, so no split-off energy is given."]}, "run_times": {"this_property": ["r²SCAN+SOC single point with band energies (14 atoms, 4×4×4 k-mesh, with a search for the band edges over many further k-points): 12 s on 16 vCPUs (AMD EPYC)."]}}